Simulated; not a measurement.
{"formula": "Tl4Ta2S11", "space_group": "P-1", "property": "the gap and the moments in HISS, a hybrid with two range separations", "method": {"name": "a middle-range hybrid, starting from the crystal as relaxed in r²SCAN+rVV10", "program": "dft", "run_in": "HISS", "in_general": "HISS has exact exchange only at middle range (Lucero et al., 2012). Spin–orbit coupling and zero-point motion are left out. Allowing for those, in our tests it usually beat HSE06 in main-group semiconductors above 1.5 eV (tetrahedral ones mostly within 0.3), copper and silver halides, and wide-gap ionic crystals, though there it stays too narrow. Narrower gaps were too wide, and transition-metal oxides' by up to 3 eV. The DFT code gives the levels and the moments, and our own scripts find the band edges among them.", "caveats": ["Spin–orbit coupling, which is left out, may narrow this gap. In our tests on 202 insulators with thallium, pooled over methods from PBE and r²SCAN to hybrids and G₀W₀, it took 0.15 eV off the gap in the median, and up to 1.0.", "The authors of HISS fitted its three parameters partly to the band gaps of a small set of solids, and this crystal may have been among them."]}, "notes": ["The DFT code calculated the crystal as relaxed in r²SCAN+rVV10, with no atom moved, in HISS, which has exact exchange only at middle range, on PBE: at most 36%, where two electrons are 0.8 Å apart, and none where they meet or are far apart."], "structure": {"cell": {"a": 7.716, "b": 8.872, "c": 13.251, "alpha": 73.02, "beta": 88.76, "gamma": 85.9}, "sites": [["Tl", "2i", 0.0035, 0.278, 0.3834], ["Tl", "2i", 0.2494, 0.5902, 0.9169], ["Tl", "2i", 0.2819, 0.0278, 0.9316], ["Tl", "2i", 0.4347, 0.2391, 0.522], ["Ta", "2i", 0.1644, 0.8887, 0.3105], ["Ta", "2i", 0.3824, 0.631, 0.198], ["S", "2i", 0.0295, 0.3208, 0.616], ["S", "2i", 0.0966, 0.9337, 0.7484], ["S", "2i", 0.1028, 0.5589, 0.1532], ["S", "2i", 0.1081, 0.8003, 0.1318], ["S", "2i", 0.1322, 0.1381, 0.1693], ["S", "2i", 0.2296, 0.9593, 0.4571], ["S", "2i", 0.2307, 0.5989, 0.3903], ["S", "2i", 0.3826, 0.5156, 0.685], ["S", "2i", 0.4583, 0.3467, 0.257], ["S", "2i", 0.4666, 0.8675, 0.2465], ["S", "2i", 0.4813, 0.2994, 0.9636]], "relaxed_in": "r²SCAN+rVV10", "starting_structure": "a measured one from the Crystallography Open Database"}, "values": {"band_gap_by_HISS_in_eV": 2.45, "excess_of_the_least_direct_gap_over_the_band_gap_by_HISS_in_eV": 0.07}, "notes_on_the_results": {"notes": ["Band gap (HISS): 2.45 eV, indirect, from Γ to the zone-boundary point k = (0, 0, 0.5). At their nearest, the two edges' k-points lie 0.25 Å⁻¹ apart. The least direct gap is 2.52 eV, at a point near k = (0.15, −0.17, 0.03). Spin–orbit coupling, which is left out, may narrow this gap. In our tests on 202 insulators with thallium, pooled over methods from PBE and r²SCAN to hybrids and G₀W₀, it took 0.15 eV off the gap in the median, and up to 1.0. r²SCAN+rVV10's own gap is 1.59 eV, from a point near k = (−0.16, 0.21, 0.04) to the zone-boundary point k = (0, 0, 0.5), and its least direct gap is 1.64 eV. Here k is in the reciprocal axes of the conventional cell."]}, "run_times": {"this_calculation": ["HISS single point with band energies (34 atoms, 8 k-points, bands at 8 k-points): 7.8 min on 32 vCPUs (AMD EPYC)."]}}